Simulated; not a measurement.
{"formula": "Sc2Ni3Si", "space_group": "P6_3/mmc", "property": "orbital make-up of the electronic states", "method": {"name": "r²SCAN, with Löwdin's projections of the states", "program": "our DFT code", "known_error": "In our tests on 61 crystals, our DFT code and VASP agreed within 0.05 eV on a centre and 1 point on a share nine times in ten, but another choice of orbitals often changes a share by 10 to 60% of itself, and typically moves a centre by 0.1 eV, or by 0.3 for an early metal's d and 0.7 for a metal's p."}, "notes": ["Our DFT code projects the states on free atoms' orbitals, made orthogonal by Löwdin's method, and our own script averages over energy, so counts and shares are approximate.", "A shell's centre is the mean energy of the middle 80% of its filled states, over all its element's atoms, and its marks are the means around their 10% and 90% points. Its count includes its share of the bonds, so a formally empty shell has one too.", "Energies are from the Fermi level, and states are counted down to −12 eV, or −17 for Sc 3d and Si 3p. A shell may have gaps between its marks, so its centre is a mean and needn't be a level. Weight in a distant band can pull a mark far out, and the centre too.", "Densities of states are of both spins, and are converged to about 5%, except beside narrow peaks and in dips. Those at the Fermi level are averaged over about 0.1 eV, so beside a steep edge they take in its tail.", "The rest of the states lies in shells that aren't named, such as most elements' outer s, or in no orbital, as between the atoms. Most metals' empty p shells aren't projected on, so their neighbours' counts and shares take in part of that weight.", "The d shell of Sc is wide enough to take in part of the neighbours' states, so its weight in the filled states and at the Fermi level can be too high."], "structure": {"cell": {"a": 4.967, "c": 7.649}, "sites": [["Sc", "4f", "1/3", "2/3", 0.0594], ["Ni", "6h", 0.8322, 0.6644, 0.25], ["Si", "2a", 0, 0, 0]], "relaxed_in": "r²SCAN", "starting_structure": "a calculated one from the Materials Cloud three-dimensional crystals database, as copied in the data set Massive Atomic Diversity"}, "values": {"filled_shells": {"Sc 3d": {"electrons_per_atom": 1.9, "centre_eV": -2.35, "lower_mark_eV": -5.1, "upper_mark_eV": -0.5}, "Ni 3d": {"electrons_per_atom": 8.8, "centre_eV": -2.29, "lower_mark_eV": -3.7, "upper_mark_eV": -1.1}, "Si 3p": {"electrons_per_atom": 3.4, "centre_eV": -3.83, "lower_mark_eV": -6.1, "upper_mark_eV": -0.7}}, "states_at_the_fermi_level_per_eV_per_atom": 0.45, "mean_states_per_eV_per_atom_in_ranges_from_the_fermi_level": {"−1.5 to 0 eV": 0.98, "−0.3 to 0 eV": 0.57, "0 to 0.3 eV": 0.53, "0 to 1.5 eV": 0.87}, "shares_at_the_fermi_level_percent": {"Ni 3d": 42, "Sc 3d": 32, "Si 3p": 11, "the rest": 15}, "states_at_the_fermi_level_per_eV_per_atom_of_its_element": {"Sc 3d": 0.44, "Ni 3d": 0.38, "Si 3p": 0.3}}, "ground_state": {"method": "r²SCAN", "program": "our DFT code", "energy_above_hull_meV_per_atom": 0, "magnetic_order": "none"}, "notes_on_the_results": {"notes": ["Within 1.5 eV of the Fermi level the density of states, per eV and atom and averaged over about 0.1 eV, is highest (2.39) at −1.40 eV. Within 1.5 eV of the Fermi level it is lowest (0.41) at the upper end of that range."]}, "run_times": {"this_property": ["Our DFT code, r²SCAN single point with density of states (12 atoms, 320 k-points, 2,025-point k-mesh for the density of states): 11 s on 16 vCPUs (AMD EPYC)."]}}